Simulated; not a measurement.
{"formula": "LiGaCl4", "space_group": "P2_1/c", "property": "dielectric response", "method": {"name": "r²SCAN perturbation theory, at 0 K", "program": "dft", "known_error": "In our tests against measurements, in r²SCAN, electronic permittivities of main-group and closed-shell compounds were typically 4% too high (65 crystals), and static ones under 20 were 4% off (85, mostly measured at room temperature)."}, "notes": ["The indices and the reflectance, at normal incidence, hold well below the gap and above the vibrations, and the polarisability is by Clausius and Mossotti's relation. A single permittivity is a mean over directions, and the single index and the reflectance follow from the mean electronic permittivity. The principal indices are listed lowest first, and the birefringence is their spread.", "Tensors have x along a and y in the plane of a and b, and a Born tensor is that of the atom at its site's listed position, with a row for each direction of the field. An element's sites are numbered in the structure's order.", "The listed frequencies are harmonic, at Γ and transverse, with each degenerate set given once. Stability away from Γ wasn't calculated.", "The remaining notes are on the crystal's structure and ground state.", "The gap of a halide in r²SCAN is typically 25 to 35% too narrow, by our tests."], "structure": {"cell": {"a": 7.026, "b": 6.546, "c": 12.919, "beta": 92.95}, "sites": [["Li", "4e", 0.1488, 0.019, 0.3683], ["Ga", "4e", 0.2987, 0.1734, 0.6021], ["Cl", "4e", 0.0699, 0.1894, 0.1903], ["Cl", "4e", 0.1871, 0.6358, 0.0674], ["Cl", "4e", 0.3096, 0.1819, 0.9509], ["Cl", "4e", 0.432, 0.6767, 0.8086]], "relaxed_in": "r²SCAN", "starting_structure": "a calculated one from the Materials Project"}, "values": {"static_permittivity": 5.78, "electronic_permittivity": 2.66, "ionic_permittivity": 3.13, "refractive_index": 1.63, "principal_refractive_indices": [1.599, 1.639, 1.653], "birefringence": 0.054, "reflectance_below_the_gap": 0.057, "electronic_polarisability_Å3_per_formula_unit": 12.6, "static_permittivity_tensor": [[5.97, 0, -0.24], [0, 4.74, 0], [-0.24, 0, 6.64]], "electronic_permittivity_tensor": [[2.73, 0, 0.02], [0, 2.56, 0], [0.02, 0, 2.69]], "born_charges_e": [{"site": "Li", "mean": 1.17, "tensor": [[1.28, 0, -0.08], [0.04, 0.99, -0.02], [0.11, 0.01, 1.24]]}, {"site": "Ga", "mean": 2.41, "tensor": [[2.58, 0.07, 0.08], [0.01, 2.18, 0.07], [-0.06, 0.06, 2.48]]}, {"site": "Cl1", "mean": -0.97, "tensor": [[-1.09, -0.11, 0.3], [-0.16, -0.81, 0.41], [0.3, 0.37, -1.0]]}, {"site": "Cl2", "mean": -0.9, "tensor": [[-0.84, 0.21, -0.02], [0.29, -1.1, 0.13], [-0.03, 0.1, -0.76]]}, {"site": "Cl3", "mean": -0.83, "tensor": [[-0.55, 0.11, 0.04], [0.1, -0.73, -0.23], [-0.02, -0.19, -1.22]]}, {"site": "Cl4", "mean": -0.88, "tensor": [[-1.37, -0.15, -0.32], [-0.13, -0.52, 0.04], [-0.3, 0.03, -0.73]]}], "infrared_active_frequencies_cm-1": [38, 42, 58, 63, 71, 72, 77, 90, 92, 115, 119, 128, 130, 132, 145, 148, 150, 156, 159, 173, 194, 225, 235, 256, 284, 338, 339, 352, 355, 372, 380, 394, 410], "permittivity_that_each_adds": [0.04, 0.06, 0.0, 0.05, 0.06, 0.08, 0.0, 0.02, 0.0, 0.34, 0.0, 0.0, 0.01, 0.09, 0.14, 0.0, 0.28, 0.08, 0.26, 0.17, 0.34, 0.51, 0.05, 0.16, 0.02, 0.02, 0.0, 0.13, 0.06, 0.04, 0.01, 0.08, 0.0], "other_optical_frequencies_cm-1": [30, 47, 47, 51, 58, 61, 63, 66, 78, 79, 90, 94, 115, 118, 120, 125, 134, 146, 147, 161, 167, 169, 184, 202, 238, 238, 257, 259, 338, 340, 351, 352, 377, 378, 395, 401], "highest_polar_longitudinal_frequency_cm-1": 417}, "ground_state": {"method": "r²SCAN", "program": "dft", "energy_above_hull_meV_per_atom": 0, "magnetic_order": "none"}, "notes_on_the_results": {"notes": ["Of the 3.13 that the ions add to the mean permittivity, 0.51 comes from the vibration at 225 cm⁻¹ (kinetic energy 83% Li and 17% Cl), 0.34 from that at 194 cm⁻¹ (61% Li and 35% Cl) and 0.34 from that at 115 cm⁻¹ (64% Cl, 19% Ga and 17% Li). The polar vibrations' mean frequency, weighted by what each adds and taken over inverse squares, is 133 cm⁻¹. That leaves out those under 42 cm⁻¹, which together add only 0.04.", "The lowest optical vibration's kinetic energy is 79% Cl and 20% Ga, and the highest one's 57% Cl and 41% Ga.", "The structure's symmetry forbids piezoelectricity."]}, "run_times": {"this_property": ["r²SCAN DFPT Γ-point phonons, permittivity and Born charges with their ground state (24 atoms, 18 k-points, further k-points of its own for the field's response): 62 s on 16 vCPUs (AMD EPYC)."]}}